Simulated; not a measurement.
{"formula": "V3MoCr2", "space_group": "P4/mmm", "property": "relaxed structure and formation energy", "method": {"name": "r²SCAN", "program": "dft", "known_error": "On magnetic metals in our tests, it missed measured formation enthalpies by 0.08 eV per atom and volumes by 2% on average. Its competing phases and elements may have used any of our builds. Put on one zero, their energies agreed within 0.13 meV per atom in nine of ten, but about one magnetic run in fifty ended in another state."}, "notes": ["A learned potential took the relaxation's first steps, and DFT finished it. No distortion of lower symmetry was looked for, except any that an order of spins or orbitals brings, so the crystal may be unstable against one.", "The hull is built from a list of measured and predicted phases of these elements, in the same method. Most of those were relaxed by a learned potential and then loosely by DFT, which in a few left the potential's cell as it was.", "In our tests the cohesive energies of 22 transition metals missed by 0.4 eV per atom on average, and a compound carries its elements' errors in proportion.", "The states at the Fermi level are averaged over about 0.1 eV.", "A label such as V1 counts that element's sites, in the structure's order.", "The formation energy is relative to bcc V, bcc Mo and antiferromagnetic bcc Cr.", "Our list of phases has no other structure of this formula, so none was compared.", "r²SCAN puts the magnetic metals Cr, Fe and Co too low in energy beside many of their compounds, so one that has been made can seem unstable, most of all where that element is among its competing phases. In our tests, the formation energies of CoSb, Co₂P, Zr₂Co, HfCo₂, FeGe, FeSi and Cr₃Si lay about 0.1 to 0.2 eV per atom above measured ones, but those of Pt's alloys with Cr or Fe (CrPt₃, FePt, FePt₃ and Fe₃Pt) lay about as far below.", "r²SCAN can give a metal moments that are too large, or that the real one lacks, and can choose the wrong order."], "values": {"formation_energy_eV_per_atom": -0.013, "energy_above_hull_meV_per_atom": 44, "cohesive_energy_eV_per_atom": 4.45, "band_gap_eV": 0.0, "states_at_fermi_level_per_eV_per_atom": 0.84, "unenhanced_sommerfeld_coefficient_mJ_per_K2_per_mol_of_atoms": 1.99, "density_g_per_cm3": 7.35, "volume_Å3_per_atom": 13.29, "magnetic_order": "antiferromagnetic", "kind_of_order_is_decided_in_this_method": true, "net_moment_μB_per_formula_unit": 0.0, "dimensions_of_bonding": 3, "is_polar": false, "nearest_neighbours_Å": {"V–Cr": 2.56, "V–Mo": 2.62}, "neighbours": {"V1": "8 Cr at 2.57 Å and 6 V (2 at 2.92 and 4 at 2.98 Å)", "V2": "4 Cr at 2.56 Å, 4 Mo at 2.62 Å and 6 V (1 at 2.92, 4 at 2.98 and 1 at 3.12 Å)", "Mo": "8 V at 2.62 Å, 4 Mo at 2.98 Å and 2 Cr at 3.02 Å", "Cr": "8 V (4 at 2.56 and 4 at 2.57 Å), 5 Cr (1 at 2.93 and 4 at 2.98 Å) and 1 Mo at 3.02 Å"}, "lowest_mixture_of_other_formulas": [{"formula": "V3Mo2", "space_group": "R-3m", "share_of_atoms": 0.367, "formation_energy_eV_per_atom": -0.121, "structure_is_by_analogy": true}, {"formula": "Cr", "share_of_atoms": 0.333}, {"formula": "V14Mo", "space_group": "P-1", "share_of_atoms": 0.3, "formation_energy_eV_per_atom": -0.04, "structure_is_from": "our own calculations"}], "energy_above_that_mixture_meV_per_atom": 44}, "structure": {"cell": {"a": 2.984, "c": 8.957}, "sites": [["V", "1a", 0, 0, 0], ["V", "2g", 0, 0, 0.3261], ["Mo", "1d", 0.5, 0.5, 0.5], ["Cr", "2h", 0.5, 0.5, 0.1633]], "relaxed_in": "r²SCAN", "before_relaxation": {"source": "a calculated one from the Alexandria database", "space_group": "P4/mmm", "cell": {"a": 2.97, "c": 8.924}, "sites": [["V", "1a", 0, 0, 0], ["V", "2g", 0, 0, 0.3222], ["Mo", "1d", 0.5, 0.5, 0.5], ["Cr", "2h", 0.5, 0.5, 0.1624]]}}, "run_times": {"relaxation_and_ground_state": ["The learned potential PET-OMat, first guess at the structure, which DFT may not use (6 atoms): 8 s on 4 vCPUs (AMD EPYC).", "r²SCAN single point, 8 runs (spin-polarised): from 16 s (6 atoms, 128 k-points) to 3.7 min (12 atoms, 200 k-points, light settings) on 4 vCPUs (AMD EPYC), summing to 11 min.", "r²SCAN single point, 2 runs (12 atoms, 216 k-points, spin-polarised, light settings): 30 to 33 s each on 16 vCPUs (AMD EPYC).", "r²SCAN relaxation, 6 runs (spin-polarised): from 12 s (6 atoms, 486 k-points, 7 steps) to 22 s (12 atoms, 576 k-points, 4 steps) on 16 vCPUs (AMD EPYC), summing to 99 s.", "r²SCAN relaxation (6 atoms, 392 k-points, spin-polarised, 8 steps): 24 s on 4 vCPUs (AMD EPYC).", "r²SCAN single point, 29 runs: from 7 s (6 atoms, 392 k-points, light settings) to 89 s (12 atoms, 200 k-points, spin-polarised, light settings) on 4 vCPUs (AMD EPYC), summing to 8.6 min.", "r²SCAN single point, 3 runs (12 atoms, spin-polarised): from 10 s (200 k-points, light settings) to 17 s (576 k-points) on 16 vCPUs (AMD EPYC), summing to 40 s.", "r²SCAN single point with band energies (12 atoms, 576 k-points, bands at 155 k-points, spin-polarised): 25 s on 16 vCPUs (AMD EPYC).", "Together these used 2.3 vCPU-hours."]}}